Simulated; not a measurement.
{"formula": "HfAg", "space_group": "P4/nmm", "property": "surface energy and work function", "of": {"face": "(1 0 1)", "terminations": ["Hf, with Hf at 0.66 Å beneath it as cut", "Ag, with Ag at 0.82 Å beneath it as cut"]}, "method": {"name": "r²SCAN on a slab", "program": "dft", "known_error": "In our r²SCAN tests, work functions were 0.2 eV too low on average and up to 0.7 (37 faces of 16 crystals), and five elements' mean surface energies within 21% of measurement; compounds' are untested."}, "notes": ["The surface stress is rough: in our test on one face of a metal, it went from 0.8 to 1.9 N/m with the mesh and the thickness.", "The cut breaks 23.6 Hf–Ag (2.91 to 3.47 Å), 15.7 Hf–Hf (3.06 to 3.42 Å) and 7.9 Ag–Ag (2.85 Å) bonds per nm², for the two new faces together.", "The slab's two sides differ, so its energy and stress are their means, and any pair of numbers is in the order of the terminations.", "The slab is bare and stoichiometric. A learned potential (PET-OMat) chose its cut and starting positions, from which r²SCAN relaxed it, with its middle held. A reconstruction may have been missed, and no other thickness was tried.", "The values leave out spin–orbit coupling."], "structure": {"origin_choice": 2, "cell": {"a": 3.423, "c": 6.592}, "sites": [["Hf", "2c", 0.25, 0.25, 0.1415], ["Ag", "2c", 0.25, 0.25, 0.6145]], "relaxed_in": "r²SCAN", "starting_structure": "a calculated one from the Materials Project", "slab": {"atoms": 20, "thickness_A": 15.2, "surface_cell": {"a": 3.42, "b": 7.43, "gamma": 90.0}}}, "values": {"mean_surface_energy_J_per_m2": 1.88, "work_function_eV": [3.69, 3.99], "mean_tensile_surface_stress_averaged_over_directions_N_per_m": 2.1, "outer_atoms_move_out_from_slab_middle_A": [{"Hf": -0.17}, {"Ag": -0.07}]}, "ground_state": {"method": "r²SCAN", "program": "dft", "energy_above_hull_meV_per_atom": 0, "magnetic_order": "none"}, "notes_on_the_results": {"notes": ["Another cut of this face gives 1.93 J/m², as the mean of its two sides."]}, "run_times": {"this_property": ["The learned potential PET-OMat, first guess at the structure, which DFT may not use (4 atoms): 10 s on 4 vCPUs (AMD EPYC).", "The learned potential PET-OMat, screening and relaxations of candidate slabs, 3 runs (at most 112 atoms): from 23 s (1 face) to 2.1 min (14 faces) on 16 vCPUs (AMD EPYC), summing to 3.0 min.", "r²SCAN relaxation in a fixed cell (8 atoms, 121 k-points, cell with vacuum, 4 steps): 18 s on 4 vCPUs (AMD EPYC).", "r²SCAN relaxation in a fixed cell, 4 runs (cell with vacuum): from 41 s (20 atoms, 66 k-points, 6 steps) to 3.5 min (40 atoms, 33 k-points, 5 steps) on 16 vCPUs (AMD EPYC), summing to 8.1 min.", "r²SCAN single point, 6 runs: from 25 s (8 atoms, 256 k-points, cell with vacuum) to 75 s (8 atoms, 1,408 k-points) on 4 vCPUs (AMD EPYC), summing to 4.4 min.", "r²SCAN single point, 4 runs (cell with vacuum): from 38 s (20 atoms, 144 k-points) to 3.2 min (40 atoms, 80 k-points) on 16 vCPUs (AMD EPYC), summing to 7.7 min.", "Together these used 5.3 vCPU-hours.", "These runs were for 5 cuts of its faces together."]}}